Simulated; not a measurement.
{"formula": "BaRuO3", "space_group": "R-3m", "property": "the optical frequencies, with the atoms that move in each", "method": {"name": "lattice dynamics at Γ, starting from the crystal as relaxed in r²SCANh", "program": "our DFT code", "run_in": "r²SCANh", "as_run": ["Our DFT code calculated the vibrations at Γ from displacements in r²SCANh, for the relaxed crystal, in its magnetic order. The force constants come from a coarser k-mesh than usual, on which soft polar vibrations come out too soft."], "in_general": "The harmonic frequencies at the zone centre of the primitive cell are calculated in the ground state's own method and magnetic order, for a metal or an insulator. They leave out the longitudinal shift, anharmonicity and the rest of the zone, so they can't show that a crystal is stable. Against 15 or more crystals' measurements, r²SCAN's and HSE06's highest frequency was typically 2 or 3% off, more if soft. Our DFT code gives the force constants, or VASP the forces on displaced atoms, from which our own scripts take them. The scripts impose the crystal's symmetry and the acoustic sum rule, and find the modes."}, "notes": ["Our DFT code calculated the vibrations at Γ from displacements in r²SCANh, for the relaxed crystal, in its magnetic order. The force constants come from a coarser k-mesh than usual, on which soft polar vibrations come out too soft."], "structure": {"cell": {"a": 5.748, "c": 21.592}, "sites": [["Ba", "3a", 0, 0, 0], ["Ba", "6c", 0, 0, 0.2189], ["Ru", "3b", 0, 0, 0.5], ["Ru", "6c", 0, 0, 0.3841], ["O", "9e", 0.5, 0, 0], ["O", "18h", 0.1556, 0.8444, 0.5606]], "relaxed_in": "r²SCANh", "starting_structure": "a calculated one from the Materials Project"}, "values": {"lowest_optical_vibration_at_Γ_in_cm⁻¹": 61, "highest_vibration_at_Γ_without_the_longitudinal_shift_in_cm⁻¹": 677}, "notes_on_the_results": {"notes": ["Optical vibrations at Γ in cm⁻¹, each with the element that has the largest share of its kinetic energy: 61 (×2, 58% O), 76 (53% Ba), 84 (99% Ba), 85 (98% Ba), 99 (×2, 97% Ba), 111 (×2, 67% Ba), 127 (×2, 65% Ba), 181 (100% O), 186 (100% O), 205 (×2, 54% Ru), 237 (×2, 51% Ru), 291 (82% Ru), 292 (51% Ru), 310 (100% O), 313 (×2, 70% O), 316 (×2, 81% O), 319 (75% O), 351 (×2, 96% O), 427 (×2, 89% O), 431 (75% O), 457 (×2, 97% O), 474 (87% O), 516 (×2, 86% O), 544 (67% O), 559 (×2, 88% O), 592 (×2, 94% O), 661 (95% O), 677 (100% O). In a polar crystal these are the transverse frequencies.", "Each element's frequency in cm⁻¹, if one of its atoms moved in every primitive cell, all in step, with the other atoms held, as a root mean square over sites and directions: Ba 95, Ru 298 and O 419. The root mean square of all the frequencies at Γ, with the three acoustic ones as zero, is 353 cm⁻¹."]}, "run_times": {"this_calculation": ["Our DFT code, r²SCANh finite-difference Γ-point phonons with their ground state (15 atoms, 25 k-points, spin-polarised): 46 min on 32 vCPUs (Intel Xeon)."]}}